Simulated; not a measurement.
{"formula": "Ca3PtAu3", "space_group": "C2/m", "property": "Mössbauer parameters", "of": {"nucleus": "197Au"}, "method": {"name": "r²SCAN", "program": "dft", "known_error": "Those of linear gold(I) were 11 to 38% too small, and those of square-planar gold(III) up to 1.9 mm/s off, most of all where the measured one is near zero."}, "notes": ["Spin–orbit coupling is left out, which can move the gradients at and beside Pt and Au. In our tests it moved some heavy elements' by next to nothing, and Bi's in Bi₂Se₃ by over half.", "The line was fitted to shifts from −1.47 to +2.45 mm/s, so one outside that range may be further off."], "caution": "Some of these results are doubtful; see the notes after them.", "values": {"sites": {"Au1": {"isomer_shift_mm_per_s": null, "quadrupole_splitting_mm_per_s": -1.49, "Vzz_1e21_V_per_m2": -12.8, "asymmetry": 0.76, "Vzz_axis": "at 50° to its shortest bond (to Pt)"}, "Au2": {"isomer_shift_mm_per_s": null, "quadrupole_splitting_mm_per_s": -0.9, "Vzz_1e21_V_per_m2": -7.73, "asymmetry": 0.78, "Vzz_axis": "at 17° to its shortest bond (to Au)"}, "Au3": {"isomer_shift_mm_per_s": null, "quadrupole_splitting_mm_per_s": -3.13, "Vzz_1e21_V_per_m2": -28.8, "asymmetry": 0.41, "Vzz_axis": "towards a neighbouring Pt"}}}, "structure": {"cell": {"a": 10.762, "b": 4.114, "c": 15.52, "beta": 106.1}, "sites": [["Ca", "4i", 0.0256, 0, 0.388], ["Ca", "4i", 0.1087, 0, 0.9225], ["Ca", "4i", 0.2387, 0, 0.2394], ["Pt", "4i", 0.2795, 0, 0.6298], ["Au", "4i", 0.3641, 0, 0.4636], ["Au", "4i", 0.3875, 0, 0.9242], ["Au", "4i", 0.4884, 0, 0.7742]], "relaxed_in": "r²SCAN", "starting_structure": "a calculated one from the Alexandria database"}, "ground_state": {"method": "r²SCAN", "program": "dft", "energy_above_hull_meV_per_atom": 43, "magnetic_order": "none"}, "notes_on_the_results": {"notes": ["The parameters are for atoms at rest. Velocities are for the γ ray of 77.3 keV. The splitting has the sign of eQVzz, for the ground level's tabulated quadrupole moment Q of +547 mb (Stone, IAEA, INDC(NDS)-0833, 2021). A site's number counts its element's sites in the structure's order.", "At Au1 the isomer shift comes out as +4.04 mm/s.", "At Au2 the isomer shift comes out as +6.68 mm/s.", "At Au2, a coarser mesh of k-points changes the quadrupole splitting by 0.04 mm/s.", "At Au3 the isomer shift comes out as +6.29 mm/s.", "By Löwdin's projections in the DFT code, Au1's d orbitals hold 9.72 electrons, and dxy + dx²−y² − (dxz + dyz)/2 − dz² is +0.01, with z along the axis of Vzz; Au2's d orbitals hold 9.73 electrons, and dxy + dx²−y² − (dxz + dyz)/2 − dz² is 0.00, with z along the axis of Vzz; Au3's d orbitals hold 9.70 electrons, and dxy + dx²−y² − (dxz + dyz)/2 − dz² is +0.03, with z along the axis of Vzz. These counts move charge from anions to cations, so they compare only between sites with like neighbours, and to about 0.03 electron. A positive imbalance makes Vzz more positive, but uneven p orbitals, which aren't counted, often outweigh it.", "The isomer shift is against a source in Pt, from the density at the nucleus by a straight line that is fitted to the measured shifts of 12 sites. It misses those by nearly a fifth of their range, so the shift isn't given as a value."]}, "run_times": {"this_property": ["r²SCAN single point with electric field gradients (14 atoms, 576 k-points): 79 s on 16 vCPUs (Intel Xeon).", "r²SCAN single point with electric field gradients on a coarser k-mesh as a check (14 atoms, 288 k-points): 51 s on 4 vCPUs (AMD EPYC).", "r²SCAN single point (14 atoms, 288 k-points): 29 s on 16 vCPUs (Intel Xeon).", "Together these used 32 vCPU-minutes."]}}